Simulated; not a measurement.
{"formula": "MgPt3O6", "space_group": "Cmmm", "property": "lattice thermal conductivity", "of": {"temperature_K": 600}, "method": {"name": "the phonons' Boltzmann equation with three-phonon, four-phonon and isotope scattering, and wave-like tunnelling between branches, on forces from r²SCAN", "program": "The DFT code, phono3py 4.13 and FourPhonon 1.3, with our own scripts for the force constants", "known_error": "In our test of r²SCAN near 300 K on 44 crystals that are bonded in three dimensions, it lay typically 13% above single crystals' measured values and 50% above polycrystals', and one in ten was off by a factor of 2."}, "notes": ["The crystal is taken as perfectly ordered, and any mixing of its elements on one kind of site, as in a solid solution, would usually lower the conductivity, and greatly if their masses differ widely.", "The conductivity is a mean over directions, for the perfect lattice as it is at 0 K, whether or not that survives to this temperature.", "The force constants were fitted to the forces in 128 randomly displaced supercells, with Born charges found by perturbation theory with r²SCAN.", "The strongest bonds set the cubic forces' share, which says little of a loosely held atom.", "The carriers' medians are weighted by the heat that each mode carries, and that of the free path needn't be the product of the other two. These medians follow whichever modes still carry the heat, so more scattering can raise them.", "Branches are counted from the lowest at each wavevector.", "The phonons' mesh has 910 wavevectors, and a listed mode's share of the heat is that of all its equivalent wavevectors together. The modes nearest Γ also stand for the longer waves that the mesh misses, so their shares, and those of the lowest frequencies, depend on the mesh.", "Tunnelling between branches is in the conductivity, and is left out of the shares of the heat and of the medians.", "The grains' walls are taken to scatter every phonon. The values by axis within one grain have the bulk crystal's tunnelling.", "An element's sites are numbered in the order in which the structure lists them.", "Wavevectors q are in the reciprocal axes of the conventional cell. After ≡ comes the shortest equivalent one.", "The values leave out spin–orbit coupling."], "caution": "The crystal's structure or ground state is in some doubt; see the notes after the results.", "values": {"conductivity_W_per_m_K": 13, "conductivity_by_axis_W_per_m_K": {"a": 13, "b": 9.7, "c": 16}, "isotopically_pure_conductivity_W_per_m_K": 13, "conductivity_in_100_nm_grains_W_per_m_K": 8.1, "conductivity_by_axis_within_one_100_nm_grain_W_per_m_K": {"a": 7.5, "b": 6.3, "c": 10}, "frequency_below_which_heat_is_carried_in_100_nm_grains_cm-1": {"50%": 102, "90%": 304}, "percent_of_heat_by_the_lowest_three_branches_in_100_nm_grains": 64, "lattice_thermal_diffusivity_mm2_per_s": 3.8, "isochoric_heat_capacity_MJ_per_m3_K": 3.37, "heat_carriers": {"median_free_path_nm": 43, "median_speed_km_per_s": 3.0, "median_lifetime_ps": 13, "percent_of_heat_capacity_that_carries_half_the_heat": 1.2}, "frequency_below_which_heat_is_carried_cm-1": {"50%": 77, "90%": 204}, "percent_of_heat_by_frequency_cm-1": {"0 to 50": 30, "50 to 100": 35, "100 to 150": 20, "150 to 200": 5, "200 to 250": 3, "250 to 300": 1, "300 to 350": 1, "350 to 400": 1, "over 400": 5}, "percent_of_heat_by_branch": {"1": 22, "2": 29, "3": 25, "4": 5, "5": 3, "6": 2, "7 to 30": 14}, "modes_that_carry_the_most_heat": [{"branch": 1, "at": "q = (1/7, 0, 0)", "equivalent_wavevectors": 2, "frequency_cm-1": 18, "speed_km_per_s": 2.7, "lifetime_ps": 430, "percent_of_heat": 3.5}, {"branch": 2, "at": "q = (0, 0, 1/13)", "equivalent_wavevectors": 2, "frequency_cm-1": 21, "speed_km_per_s": 2.6, "lifetime_ps": 330, "percent_of_heat": 3.2}, {"branch": 3, "at": "q = (0, 0, 1/13)", "equivalent_wavevectors": 2, "frequency_cm-1": 45, "speed_km_per_s": 5.4, "lifetime_ps": 70, "percent_of_heat": 2.8}, {"branch": 3, "at": "q = (1/7, 0, 1/13)", "equivalent_wavevectors": 4, "frequency_cm-1": 56, "speed_km_per_s": 5.2, "lifetime_ps": 45, "percent_of_heat": 2.5}, {"branch": 3, "at": "q = (0, 1/5, 0)", "equivalent_wavevectors": 2, "frequency_cm-1": 39, "speed_km_per_s": 5.8, "lifetime_ps": 58, "percent_of_heat": 2.1}, {"branch": 2, "at": "q = (1/7, 1/5, 0)", "equivalent_wavevectors": 4, "frequency_cm-1": 30, "speed_km_per_s": 3.1, "lifetime_ps": 100, "percent_of_heat": 1.9}, {"branch": 3, "at": "q = (1/7, 1/5, 1/13)", "equivalent_wavevectors": 8, "frequency_cm-1": 66, "speed_km_per_s": 5.2, "lifetime_ps": 18, "percent_of_heat": 1.8}, {"branch": 2, "at": "q = (0, 1/5, 1/13)", "equivalent_wavevectors": 4, "frequency_cm-1": 33, "speed_km_per_s": 3.3, "lifetime_ps": 70, "percent_of_heat": 1.7}], "heat_capacity_weighted_anharmonic_linewidth_percent_of_frequency": 2.2, "cubic_forces_at_classical_thermal_displacements_percent_of_harmonic": 17, "four_phonon_percent_of_heat_carrying_phonons_scattering": 12, "tunnelling_percent_of_conductivity": 2}, "structure": {"cell": {"a": 7.095, "b": 9.909, "c": 3.187}, "sites": [["Mg", "2a", 0, 0, 0], ["Pt", "2b", 0.5, 0, 0], ["Pt", "4f", 0.25, 0.25, 0.5], ["O", "4j", 0, 0.1482, 0.5], ["O", "8p", 0.2129, 0.3727, 0]], "relaxed_in": "r²SCAN", "starting_structure": "a calculated one from the Materials Project"}, "ground_state": {"method": "r²SCAN", "program": "dft", "energy_above_hull_meV_per_atom": 0, "magnetic_order": "none"}, "notes_on_the_results": {"notes": ["The conductivity would be 17% higher without four-phonon scattering, and 1% lower in the relaxation-time approximation.", "Our own correction for the longest sound waves, which phono3py's mesh samples poorly, gives 11% of the conductivity.", "Tunnelling isn't calculated again for the mean values without four-phonon scattering, with one isotope of each element and in grains, but is held at 0.32 W/(m K).", "By the fitted force constants, the lowest optical mode at Γ is 130 cm⁻¹, moving the atoms mostly along c, with 92% of its kinetic energy on Pt (92% on Pt2); and the lowest mode of the waves that double the cell, at the zone-boundary point q = (1, 0, 0) ≡ (0, 1, 0), is 51 cm⁻¹, moving the atoms mostly along c, with 84% of its kinetic energy on Pt (84% on Pt2) and 16% on O (12% on O2).", "A separate calculation of its harmonic spectrum, by frozen waves, found no imaginary mode at its own wavevectors.", "The remaining notes are on the crystal's structure and ground state.", "In our tests on compounds of Rh, Ir, Pd, Pt or Au with oxygen or a halogen, so narrow a gap in r²SCAN was typically 45 to 65% narrower than HSE06's, which may itself be too wide."]}, "run_times": {"this_property": ["Drawing of randomly displaced supercells: 1 s on 4 vCPUs (AMD EPYC).", "r²SCAN single point, 94 runs: from 6 s (50 atoms, 10 k-points) to 26 s (50 atoms, 36 k-points) on 16 vCPUs (AMD EPYC), summing to 19 min.", "r²SCAN single point, 38 runs: from 15 s (30 atoms, 15 k-points) to 30 s (40 atoms, 15 k-points) on 4 vCPUs (AMD EPYC), summing to 13 min.", "r²SCAN DFPT permittivity and Born charges with their ground state (10 atoms, 336 k-points, 1,344-point k-mesh for the density and further k-points of its own for the field's response): 54 s on 16 vCPUs (AMD EPYC).", "phono3py and FourPhonon, phonon Boltzmann transport with three-phonon scattering and randomly sampled four-phonon processes, after a fit of force constants to given forces (10 atoms, 910 three-phonon q-points): 2.6 min on 16 vCPUs (Intel Xeon).", "Together these used 6.8 vCPU-hours."]}}